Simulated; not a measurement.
{"formula": "Cs2H6TeO6Cl2", "space_group": "P2_1/c", "property": "Raman spectrum", "method": {"name": "harmonic modes at Γ, from force constants, Born charges and Raman tensors by perturbation theory in r²SCAN, with Placzek's formula for a powder's areas at 532 nm and 300 K, off resonance", "program": "The DFT code, with our own scripts for the modes, their symmetries and their areas", "known_error": "In our tests on 40 insulators, half of 110 measured Raman lines were met within 1.4%, and nine in ten within 7%; the line of largest area was the one that is measured strongest in 8 of 10 crystals (whose spectra we took from memory), and no efficiency was set against a measured one."}, "notes": ["Strongest means of largest area. Widths aren't calculated, and a narrow line may stand taller.", "Only a few kinds of bond are examined in naming a mode's motion, so it may also stretch others.", "The values leave out spin–orbit coupling.", "The remaining notes are on the crystal's structure and ground state.", "The gap in r²SCAN is typically 20 to 30% too narrow, by our tests."], "values": {"lines_allowed_by_symmetry": 48, "strongest_line_cm-1": 630, "strongest_line_percent_of_area": 25, "strongest_line_efficiency_1e-9_per_cm_per_sr": 120, "total_efficiency_1e-9_per_cm_per_sr": 480, "lines": [{"frequency_cm-1": 40, "symmetry": "Ag", "area_percent_of_strongest": null, "kinetic_energy_and_motion": "Cs 86%"}, {"frequency_cm-1": 43, "symmetry": "Bg", "area_percent_of_strongest": null, "kinetic_energy_and_motion": "Cs 85%"}, {"frequency_cm-1": 48, "symmetry": "Ag", "area_percent_of_strongest": null, "kinetic_energy_and_motion": "Cs 88%"}, {"frequency_cm-1": 54, "symmetry": "Ag", "area_percent_of_strongest": 2, "kinetic_energy_and_motion": "Cs 91%"}, {"frequency_cm-1": 54, "symmetry": "Bg", "area_percent_of_strongest": 1, "kinetic_energy_and_motion": "Cs 95%"}, {"frequency_cm-1": 68, "symmetry": "Bg", "area_percent_of_strongest": 3, "kinetic_energy_and_motion": "Cs 94%"}, {"frequency_cm-1": 88, "symmetry": "Ag", "area_percent_of_strongest": "<1", "kinetic_energy_and_motion": "O 73%, Cl 21%; turns H₆TeO₆ groups"}, {"frequency_cm-1": 89, "symmetry": "Bg", "area_percent_of_strongest": 4, "kinetic_energy_and_motion": "O 62%, Cl 20%, Cs 15%; turns H₆TeO₆ groups"}, {"frequency_cm-1": 97, "symmetry": "Ag", "area_percent_of_strongest": 5, "kinetic_energy_and_motion": "Cl 59%, O 24%"}, {"frequency_cm-1": 98, "symmetry": "Bg", "area_percent_of_strongest": "<1", "kinetic_energy_and_motion": "O 50%, Cl 47%"}, {"frequency_cm-1": 114, "symmetry": "Bg", "area_percent_of_strongest": 2, "kinetic_energy_and_motion": "O 49%, Cl 44%"}, {"frequency_cm-1": 114, "symmetry": "Ag", "area_percent_of_strongest": 1, "kinetic_energy_and_motion": "Cl 48%, O 39%"}, {"frequency_cm-1": 118, "symmetry": "Ag", "area_percent_of_strongest": 4, "kinetic_energy_and_motion": "Cl 60%, O 35%"}, {"frequency_cm-1": 122, "symmetry": "Bg", "area_percent_of_strongest": "<1", "kinetic_energy_and_motion": "Cl 74%, O 23%"}, {"frequency_cm-1": 133, "symmetry": "Ag", "area_percent_of_strongest": 3, "kinetic_energy_and_motion": "Cl 49%, O 46%"}, {"frequency_cm-1": 150, "symmetry": "Bg", "area_percent_of_strongest": 1, "kinetic_energy_and_motion": "Cl 62%, O 33%"}, {"frequency_cm-1": 181, "symmetry": "Ag", "area_percent_of_strongest": 3, "kinetic_energy_and_motion": "O 60%, Cl 36%; turns H₆TeO₆ groups"}, {"frequency_cm-1": 185, "symmetry": "Bg", "area_percent_of_strongest": 2, "kinetic_energy_and_motion": "O 59%, Cl 38%; turns H₆TeO₆ groups"}, {"frequency_cm-1": 323, "symmetry": "Bg", "area_percent_of_strongest": 7, "kinetic_energy_and_motion": "O 91%; bends H₆TeO₆ groups"}, {"frequency_cm-1": 323, "symmetry": "Ag", "area_percent_of_strongest": 8, "kinetic_energy_and_motion": "O 94%; bends H₆TeO₆ groups"}, {"frequency_cm-1": 326, "symmetry": "Bg", "area_percent_of_strongest": 7, "kinetic_energy_and_motion": "O 93%; bends H₆TeO₆ groups"}, {"frequency_cm-1": 329, "symmetry": "Ag", "area_percent_of_strongest": 10, "kinetic_energy_and_motion": "O 91%; bends H₆TeO₆ groups"}, {"frequency_cm-1": 345, "symmetry": "Bg", "area_percent_of_strongest": 4, "kinetic_energy_and_motion": "O 89%; bends H₆TeO₆ groups"}, {"frequency_cm-1": 345, "symmetry": "Ag", "area_percent_of_strongest": 18, "kinetic_energy_and_motion": "O 89%; bends H₆TeO₆ groups"}, {"frequency_cm-1": 584, "symmetry": "Ag", "area_percent_of_strongest": 6, "kinetic_energy_and_motion": "O 78%, H 22%; stretches Te–O antisymmetrically"}, {"frequency_cm-1": 586, "symmetry": "Bg", "area_percent_of_strongest": "<1", "kinetic_energy_and_motion": "O 83%, H 17%; stretches Te–O antisymmetrically"}, {"frequency_cm-1": 599, "symmetry": "Bg", "area_percent_of_strongest": 2, "kinetic_energy_and_motion": "O 68%, H 32%; stretches Te–O antisymmetrically"}, {"frequency_cm-1": 600, "symmetry": "Ag", "area_percent_of_strongest": 17, "kinetic_energy_and_motion": "O 79%, H 20%; stretches Te–O antisymmetrically"}, {"frequency_cm-1": 607, "symmetry": "Ag", "area_percent_of_strongest": 5, "kinetic_energy_and_motion": "H 70%, O 30%; bends H₆TeO₆ groups"}, {"frequency_cm-1": 617, "symmetry": "Bg", "area_percent_of_strongest": "<1", "kinetic_energy_and_motion": "O 53%, H 47%"}, {"frequency_cm-1": 630, "symmetry": "Ag", "area_percent_of_strongest": 100, "kinetic_energy_and_motion": "O 96%; stretches Te–O symmetrically"}, {"frequency_cm-1": 631, "symmetry": "Bg", "area_percent_of_strongest": 3, "kinetic_energy_and_motion": "O 66%, H 34%; stretches Te–O"}, {"frequency_cm-1": 632, "symmetry": "Bg", "area_percent_of_strongest": "<1", "kinetic_energy_and_motion": "H 78%, O 21%; bends H₆TeO₆ groups"}, {"frequency_cm-1": 638, "symmetry": "Ag", "area_percent_of_strongest": 1, "kinetic_energy_and_motion": "H 92%; bends H₆TeO₆ groups"}, {"frequency_cm-1": 649, "symmetry": "Ag", "area_percent_of_strongest": 4, "kinetic_energy_and_motion": "H 94%; bends H₆TeO₆ groups"}, {"frequency_cm-1": 667, "symmetry": "Bg", "area_percent_of_strongest": 2, "kinetic_energy_and_motion": "H 93%; bends H₆TeO₆ groups"}, {"frequency_cm-1": 1055, "symmetry": "Ag", "area_percent_of_strongest": 2, "kinetic_energy_and_motion": "H 93%; bends H₆TeO₆ groups"}, {"frequency_cm-1": 1071, "symmetry": "Bg", "area_percent_of_strongest": "<1", "kinetic_energy_and_motion": "H 93%; bends H₆TeO₆ groups"}, {"frequency_cm-1": 1083, "symmetry": "Ag", "area_percent_of_strongest": 2, "kinetic_energy_and_motion": "H 93%; bends H₆TeO₆ groups"}, {"frequency_cm-1": 1087, "symmetry": "Bg", "area_percent_of_strongest": 1, "kinetic_energy_and_motion": "H 93%; bends H₆TeO₆ groups"}, {"frequency_cm-1": 1099, "symmetry": "Bg", "area_percent_of_strongest": "<1", "kinetic_energy_and_motion": "H 93%; bends H₆TeO₆ groups"}, {"frequency_cm-1": 1114, "symmetry": "Ag", "area_percent_of_strongest": 3, "kinetic_energy_and_motion": "H 93%; bends H₆TeO₆ groups"}, {"frequency_cm-1": 3284, "symmetry": "Ag", "area_percent_of_strongest": 49, "kinetic_energy_and_motion": "H 94%; stretches O–H"}, {"frequency_cm-1": 3291, "symmetry": "Bg", "area_percent_of_strongest": 9, "kinetic_energy_and_motion": "H 94%; stretches O–H"}, {"frequency_cm-1": 3420, "symmetry": "Ag", "area_percent_of_strongest": 25, "kinetic_energy_and_motion": "H 94%; stretches O–H"}, {"frequency_cm-1": 3455, "symmetry": "Bg", "area_percent_of_strongest": 12, "kinetic_energy_and_motion": "H 94%; stretches O–H"}, {"frequency_cm-1": 3467, "symmetry": "Bg", "area_percent_of_strongest": 16, "kinetic_energy_and_motion": "H 94%; stretches O–H"}, {"frequency_cm-1": 3478, "symmetry": "Ag", "area_percent_of_strongest": 54, "kinetic_energy_and_motion": "H 94%; stretches O–H"}], "optical_modes_by_where_symmetry_allows_them": {"Raman": "24Ag + 24Bg", "infrared": "26Au + 25Bu"}, "mean_electronic_permittivity": 2.6}, "structure": {"cell": {"a": 6.282, "b": 11.191, "c": 7.923, "beta": 107.83}, "sites": [["Cs", "4e", 0.2417, 0.1301, 0.5577], ["H", "4e", 0.1556, 0.6429, 0.3315], ["H", "4e", 0.2188, 0.6534, 0.6999], ["H", "4e", 0.3821, 0.0795, 0.0744], ["Te", "2a", 0, 0, 0], ["Cl", "4e", 0.3774, 0.6692, 0.1877], ["O", "4e", 0.0168, 0.6406, 0.3654], ["O", "4e", 0.1733, 0.5723, 0.7213], ["O", "4e", 0.2643, 0.0674, 0.9613]], "relaxed_in": "r²SCAN", "starting_structure": "a measured one from the Crystallography Open Database"}, "ground_state": {"method": "r²SCAN", "program": "dft", "energy_above_hull_meV_per_atom": 0, "magnetic_order": "none"}, "notes_on_the_results": {"notes": ["Its lines under 50 cm⁻¹ aren't counted among the strongest, in the shares or in the efficiencies. They lie close to the laser's own line, and their areas go nearly as the inverse square of an unsure frequency. As calculated, and in percent of the strongest line above 50 cm⁻¹, those areas are 1 at 40, under 1 at 43 and 3 at 48 cm⁻¹.", "In the vibration at 630 cm⁻¹, with the largest move of an atom taken as 0.1 Å, the first-order changes of length include +0.05 to +0.10 Å for Te–O (1.92 to 1.94 Å long) and −0.04 to −0.01 Å for Cs–O (3.19 to 3.62 Å long, and changing most at 3.25).", "For the three strongest lines above 50 cm⁻¹, the sites with at least 15% of the kinetic energy are: O1 (67%) in the Ag line at 630 cm⁻¹; H3 (62%) and H2 (28%) in the Ag line at 3478 cm⁻¹; H1 (90%) in the Ag line at 3284 cm⁻¹. An element's sites are numbered in the structure's order.", "A separate calculation of its harmonic spectrum, by frozen waves, found no imaginary mode at its own wavevectors."]}, "run_times": {"this_property": ["r²SCAN DFPT Γ-point phonons, permittivity and Born charges with their ground state (34 atoms, 20 k-points, further k-points of its own for the field's response): 81 s on 16 vCPUs (Intel Xeon).", "r²SCAN DFPT Raman tensors and χ⁽²⁾ with their ground state (34 atoms, 12 k-points, 24-point k-mesh for the density and further k-points of its own for the field's response): 2.3 min on 16 vCPUs (Intel Xeon).", "Together these used 59 vCPU-minutes."]}}